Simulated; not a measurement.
{"material": "amorphous Al₂Zr₂O₇ on monolayer MoTe₂", "family": "amorphous insulators on monolayer channels", "design": {"channel": "MoTe2", "host": "Zr", "guest": "Al", "share": 0.5, "nitrogen": 0}, "what": "one periodic stack of amorphous Al₂Zr₂O₇ and monolayer MoTe₂, with two interfaces", "formula": "Al28Mo12Zr28H8O102Te24", "method": "A stack is periodic, with one perfect trigonal prismatic sheet of 12 formula units between the two faces of a film of the insulator. The film was melted and quenched alone by the learned potential PET-MAD, with every mass set to 25 u, and four hydrogens on each face, which extra anions balance (two H₂O in an oxide). Restraints kept it within 21 Å, the anions apart, and each hydrogen on an anion near its face. That potential, with D3's dispersion, laid the sheet on the film and set the stack's height. Then r²SCAN+rVV10 relaxed its atoms for up to about eight steps at Γ, and r²SCAN at one other k-point lined up the sheet and the film's middle by the potentials at their atoms. The insulator's edges are medians over 6 cells of the glass alone, which PET-MAD quenched and r²SCAN relaxed. They are from PBE0 with 1/ε∞ of exact exchange, in one snapshot of PET-MAD's zero-point and 300 K vibrations. The sheet is cut from the 2H crystal, as r²SCAN+rVV10 relaxes that. Its edges are the free sheet's in HSE06, each moved as spin–orbit coupling moves r²SCAN's. The code is our DFT code, but for the crystal, the spin–orbit shifts and the glass's ε∞, which are VASP's.", "check_against_measurements": {"summary": "This method failed its check, against 20 barriers for holes by photoemission on MoS₂ and WS₂ of one or more layers. A change of insulator was 1.31 eV off (root mean square), where 0.5 was allowed and predicting no change gives 1.28. The values were 1.0 eV off, and the worst, one each of TiO₂ and ZnO, 2.5 eV. Three changes of channel on silica were 0.95 eV off, against 0.57. Six conduction edges by internal photoemission were from 0.4 eV too low to 1.4 eV too high. These figures are from before hydrogen was tethered to the anions in the melt. The channel's gap, which the barrier for electrons subtracts, is unchecked, as are the density, the permittivity and the bonds.", "properties": {}}, "caveats": ["The barriers rest on the dipoles of the film's faces, which the potential and the assumed amount of hydrogen set, and the standard errors leave that out. The potential feels no long-range field, and nothing keeps a film unpolarised. So a stack's barriers are for the film's middle, between faces whose own can differ by 2 eV. An insulator that is grown on a sheet may meet it quite differently, and its screening of the sheet's gap isn't included.", "A stack has a gap if r²SCAN gives it over 0.3 eV at its one k-point. The others are averaged in, and the mean is unsound if they are the majority.", "By our own rule, a cell is partly crystallised if its cations' strongest Bragg peak is over half a perfect crystal's. Glassy ones have 0.15 to 0.4 of it, and some lie between.", "The hybrid's gaps of these glasses can miss those of real films by about 2 eV either way. Silica's is 9.9 eV against a measured 8.9 (Afanas'ev and Stesmans, 2000).", "The quick quench leaves defects in some films, such as molecules of water, or silicon with under four anions."], "this_stack": {"electron_barrier_ev": 1.044, "hole_barrier_ev": 3.915, "r2scan_gap_at_one_k_point_ev": 1.513}, "mean_of_all_stacks": {"electron_barrier_ev": 1.435, "hole_barrier_ev": 3.525, "percent_with_a_gap": 100.0}, "partly_crystallised": false, "strongest_bragg_peak_of_the_cations": 0.153, "closest_pair_across_without_hydrogen": {"atoms": "Te–O", "angstrom": 3.1}, "hydrogens_on_no_anion": 0, "quench_ps": 14.7, "structure_from_learned_potential": {"lattice_angstrom": [[12.271, 0.0, 0.0], [-6.135, 10.627, 0.0], [0.0, 0.0, 25.862]], "sites_fractional": [["Mo", 0.1741, 0.6755, 0.0652], ["Te", 0.8407, 0.3411, 0.9948], ["Te", 0.844, 0.3462, 0.1328], ["Mo", 0.3412, 0.0089, 0.066], ["Te", 0.0074, 0.6756, 0.9956], ["Te", 0.0056, 0.6733, 0.1338], ["Mo", 0.1747, 0.1774, 0.0662], ["Te", 0.8412, 0.8428, 0.9963], ["Te", 0.8417, 0.8419, 0.1356], ["Mo", 0.3408, 0.5093, 0.0658], ["Te", 0.0082, 0.1753, 0.9961], ["Te", 0.0083, 0.1784, 0.1358], ["Mo", 0.5089, 0.8431, 0.0652], ["Te", 0.1757, 0.51, 0.9955], ["Te", 0.174, 0.5096, 0.1352], ["Mo", 0.5073, 0.3426, 0.0662], ["Te", 0.1746, 0.0103, 0.9968], ["Te", 0.1737, 0.0097, 0.1347], ["Mo", 0.6748, 0.676, 0.0656], ["Te", 0.3409, 0.3423, 0.9967], ["Te", 0.3409, 0.3432, 0.1359], ["Mo", 0.8425, 0.0096, 0.0664], ["Te", 0.5077, 0.6753, 0.9959], ["Te", 0.5082, 0.6766, 0.1349], ["Mo", 0.6747, 0.1757, 0.0652], ["Te", 0.3427, 0.8432, 0.9963], ["Te", 0.3415, 0.8415, 0.1346], ["Mo", 0.8399, 0.5091, 0.0637], ["Te", 0.5067, 0.1758, 0.9968], ["Te", 0.5081, 0.1753, 0.1355], ["Mo", 0.0074, 0.8419, 0.0654], ["Te", 0.6718, 0.5083, 0.9953], ["Te", 0.6756, 0.5096, 0.1346], ["Mo", 0.0094, 0.3437, 0.0647], ["Te", 0.6767, 0.0087, 0.9964], ["Te", 0.6744, 0.009, 0.1348], ["O", 0.0162, 0.2357, 0.8073], ["O", 0.9142, 0.6832, 0.3018], ["Al", 0.4347, 0.9257, 0.5909], ["O", 0.1717, 0.0922, 0.818], ["O", 0.2831, 0.3438, 0.8515], ["O", 0.9442, 0.8295, 0.4958], ["Al", 0.7111, 0.122, 0.5757], ["Al", 0.6642, 0.9076, 0.6367], ["Al", 0.0701, 0.3208, 0.7419], ["O", 0.1977, 0.2233, 0.2681], ["Al", 0.0702, 0.5457, 0.6911], ["Zr", 0.6046, 0.2606, 0.7908], ["O", 0.3604, 0.1996, 0.6607], ["O", 0.1264, 0.4852, 0.742], ["O", 0.2484, 0.6097, 0.425], ["Al", 0.3663, 0.0613, 0.3033], ["Al", 0.0978, 0.4861, 0.3131], ["O", 0.8072, 0.9944, 0.7836], ["O", 0.1662, 0.877, 0.7817], ["O", 0.2064, 0.2973, 0.7508], ["Al", 0.7961, 0.4889, 0.6956], ["Zr", 0.1374, 0.7961, 0.3038], ["Al", 0.08, 0.5427, 0.4259], ["O", 0.3282, 0.5698, 0.5817], ["O", 0.2095, 0.3625, 0.4455], ["O", 0.8907, 0.9152, 0.5771], ["O", 0.6986, 0.1997, 0.6395], ["Al", 0.2496, 0.6548, 0.5925], ["O", 0.7566, 0.7872, 0.3645], ["O", 0.0999, 0.0956, 0.6279], ["O", 0.9172, 0.8263, 0.784], ["O", 0.419, 0.0586, 0.6042], ["O", 0.2764, 0.1834, 0.4434], ["O", 0.7265, 0.9537, 0.4339], ["O", 0.3244, 0.7966, 0.6275], ["Zr", 0.623, 0.0486, 0.4663], ["O", 0.7502, 0.0452, 0.5228], ["Zr", 0.3002, 0.7966, 0.4697], ["O", 0.1769, 0.9411, 0.5624], ["O", 0.599, 0.5188, 0.8249], ["O", 0.3919, 0.4544, 0.5123], ["Zr", 0.4218, 0.4263, 0.8036], ["Zr", 0.8333, 0.2774, 0.3887], ["Zr", 0.5364, 0.769, 0.7605], ["Al", 0.8439, 0.1464, 0.7883], ["Zr", 0.6118, 0.7708, 0.4005], ["O", 0.1193, 0.7019, 0.7053], ["O", 0.0105, 0.4464, 0.373], ["O", 0.7313, 0.4384, 0.5356], ["O", 0.6174, 0.1643, 0.5377], ["Al", 0.7111, 0.5176, 0.5866], ["O", 0.3234, 0.9055, 0.3321], ["O", 0.5584, 0.0387, 0.8985], ["O", 0.2475, 0.9307, 0.4441], ["O", 0.6231, 0.439, 0.3334], ["Al", 0.9011, 0.7982, 0.3407], ["O", 0.821, 0.0539, 0.6387], ["O", 0.7051, 0.1555, 0.8052], ["O", 0.4698, 0.8985, 0.4281], ["Zr", 0.0331, 0.8077, 0.4339], ["Zr", 0.8519, 0.0228, 0.362], ["O", 0.4505, 0.257, 0.559], ["O", 0.4508, 0.7451, 0.3528], ["O", 0.4216, 0.2647, 0.7791], ["Zr", 0.247, 0.5098, 0.5005], ["O", 0.5887, 0.9756, 0.6036], ["Al", 0.156, 0.228, 0.8167], ["Zr", 0.026, 0.8304, 0.7219], ["O", 0.2085, 0.6719, 0.5303], ["Al", 0.9332, 0.0005, 0.6361], ["O", 0.0622, 0.8507, 0.6459], ["Zr", 0.1041, 0.738, 0.8353], ["Zr", 0.8, 0.5149, 0.3473], ["O", 0.1677, 0.8425, 0.8977], ["O", 0.0985, 0.689, 0.4429], ["O", 0.7223, 0.4338, 0.7571], ["O", 0.1437, 0.5356, 0.6344], ["O", 0.4184, 0.6971, 0.4974], ["Al", 0.3396, 0.5945, 0.3737], ["O", 0.1073, 0.1733, 0.3564], ["O", 0.8586, 0.1752, 0.3263], ["Zr", 0.8764, 0.258, 0.6549], ["O", 0.3126, 0.9562, 0.6967], ["O", 0.8551, 0.6509, 0.5948], ["O", 0.0135, 0.3867, 0.2635], ["Zr", 0.2302, 0.01, 0.6325], ["O", 0.4237, 0.223, 0.272], ["Al", 0.2244, 0.3166, 0.3226], ["Al", 0.1101, 0.075, 0.3005], ["O", 0.9085, 0.4418, 0.6796], ["O", 0.6238, 0.7823, 0.5946], ["Zr", 0.3153, 0.0662, 0.7617], ["Al", 0.8592, 0.2792, 0.2776], ["Al", 0.284, 0.8023, 0.6956], ["O", 0.539, 0.1914, 0.7166], ["O", 0.5506, 0.3881, 0.4457], ["O", 0.149, 0.6453, 0.3144], ["O", 0.7334, 0.1857, 0.2367], ["O", 0.9387, 0.1979, 0.4215], ["Zr", 0.6663, 0.3343, 0.4771], ["Zr", 0.2147, 0.2273, 0.6774], ["O", 0.0894, 0.3099, 0.6662], ["O", 0.3055, 0.3606, 0.6184], ["O", 0.9012, 0.2369, 0.7305], ["O", 0.415, 0.1515, 0.3642], ["Al", 0.2607, 0.6045, 0.7763], ["O", 0.6777, 0.4254, 0.6463], ["Zr", 0.399, 0.3938, 0.4346], ["O", 0.7805, 0.2424, 0.4682], ["Zr", 0.5089, 0.9411, 0.349], ["O", 0.0023, 0.1246, 0.5058], ["Zr", 0.9812, 0.817, 0.5717], ["O", 0.1612, 0.8076, 0.2276], ["O", 0.9169, 0.6319, 0.832], ["O", 0.6727, 0.7541, 0.483], ["O", 0.6828, 0.7283, 0.7641], ["Al", 0.1964, 0.4209, 0.6122], ["Zr", 0.5446, 0.2314, 0.6459], ["O", 0.0452, 0.4415, 0.4781], ["O", 0.3502, 0.7337, 0.7337], ["Zr", 0.7746, 0.6222, 0.7902], ["Al", 0.8214, 0.8797, 0.7534], ["Al", 0.4515, 0.1164, 0.5356], ["O", 0.5363, 0.8731, 0.815], ["O", 0.6108, 0.865, 0.6985], ["O", 0.4824, 0.1419, 0.4671], ["Al", 0.3485, 0.0926, 0.4264], ["O", 0.9447, 0.9588, 0.3103], ["O", 0.4151, 0.9377, 0.5241], ["O", 0.1945, 0.6478, 0.8254], ["O", 0.2325, 0.4672, 0.3312], ["O", 0.1244, 0.3681, 0.5512], ["O", 0.7861, 0.4158, 0.4149], ["Zr", 0.1013, 0.1687, 0.4361], ["O", 0.9022, 0.9104, 0.6934], ["Al", 0.4758, 0.3058, 0.3326], ["O", 0.4545, 0.0631, 0.8044], ["O", 0.3668, 0.3502, 0.3542], ["O", 0.6661, 0.9278, 0.3404], ["O", 0.1664, 0.0469, 0.7144], ["O", 0.2048, 0.0071, 0.2866], ["O", 0.8741, 0.2556, 0.5759], ["O", 0.6453, 0.1116, 0.3913], ["O", 0.3896, 0.5734, 0.7817], ["O", 0.5702, 0.5228, 0.5776], ["O", 0.5104, 0.0559, 0.2862], ["O", 0.4575, 0.5753, 0.4077], ["O", 0.8661, 0.6467, 0.7167], ["O", 0.0673, 0.873, 0.362], ["O", 0.8771, 0.6762, 0.3982], ["O", 0.8047, 0.3595, 0.3189], ["O", 0.9525, 0.9805, 0.4242], ["Al", 0.421, 0.383, 0.5686], ["O", 0.6186, 0.3083, 0.8645], ["Zr", 0.8429, 0.9367, 0.4937], ["Zr", 0.9514, 0.2616, 0.5057], ["Al", 0.5619, 0.0191, 0.8323], ["Zr", 0.5399, 0.6655, 0.5394], ["H", 0.7103, 0.2303, 0.2126], ["H", 0.3484, 0.2256, 0.2597], ["H", 0.173, 0.8875, 0.216], ["H", 0.589, 0.1137, 0.2679], ["H", 0.2563, 0.8983, 0.9035], ["H", 0.0969, 0.01, 0.8171], ["H", 0.6138, 0.376, 0.881], ["H", 0.5799, 0.1244, 0.9054]]}, "structure_after_r2scan": {"lattice_angstrom": [[12.271, 0.0, 0.0], [-6.135, 10.627, 0.0], [0.0, 0.0, 25.862]], "sites_fractional": [["Mo", 0.1957, 0.6759, 0.0616], ["Te", 0.8634, 0.3424, 0.9912], ["Te", 0.866, 0.3472, 0.1293], ["Mo", 0.3624, 0.0097, 0.0624], ["Te", 0.029, 0.6757, 0.9914], ["Te", 0.0264, 0.6738, 0.1299], ["Mo", 0.1977, 0.1808, 0.0626], ["Te", 0.8642, 0.8449, 0.9915], ["Te", 0.8644, 0.8442, 0.1309], ["Mo", 0.3636, 0.5119, 0.0618], ["Te", 0.032, 0.1785, 0.9919], ["Te", 0.0298, 0.179, 0.1319], ["Mo", 0.5321, 0.8452, 0.0612], ["Te", 0.198, 0.5115, 0.9915], ["Te", 0.1969, 0.5113, 0.1318], ["Mo", 0.5298, 0.3471, 0.0627], ["Te", 0.1979, 0.0146, 0.9931], ["Te", 0.1955, 0.0115, 0.1307], ["Mo", 0.6974, 0.6779, 0.0611], ["Te", 0.3638, 0.3455, 0.9924], ["Te", 0.3639, 0.347, 0.1325], ["Mo", 0.8651, 0.0116, 0.0616], ["Te", 0.5304, 0.6779, 0.9917], ["Te", 0.5315, 0.6788, 0.1309], ["Mo", 0.6983, 0.1764, 0.0617], ["Te", 0.3637, 0.8436, 0.9931], ["Te", 0.3638, 0.8425, 0.1313], ["Mo", 0.8607, 0.5095, 0.0599], ["Te", 0.5295, 0.1794, 0.9949], ["Te", 0.5304, 0.178, 0.1311], ["Mo", 0.0299, 0.8436, 0.061], ["Te", 0.6941, 0.5103, 0.9912], ["Te", 0.6981, 0.5125, 0.1314], ["Mo", 0.0322, 0.3454, 0.0612], ["Te", 0.6993, 0.0112, 0.9915], ["Te", 0.698, 0.0097, 0.1312], ["O", 0.0059, 0.2363, 0.8085], ["O", 0.8989, 0.6816, 0.3023], ["Al", 0.4297, 0.9249, 0.5926], ["O", 0.1488, 0.0821, 0.8205], ["O", 0.2713, 0.3361, 0.8539], ["O", 0.9407, 0.8325, 0.4965], ["Al", 0.706, 0.1176, 0.576], ["Al", 0.6604, 0.9037, 0.6364], ["Al", 0.0622, 0.3172, 0.7425], ["O", 0.1941, 0.23, 0.2684], ["Al", 0.0619, 0.5431, 0.6921], ["Zr", 0.5929, 0.2566, 0.7924], ["O", 0.3615, 0.2045, 0.6592], ["O", 0.1168, 0.4813, 0.7426], ["O", 0.246, 0.6124, 0.4265], ["Al", 0.366, 0.0657, 0.304], ["Al", 0.0928, 0.4897, 0.3154], ["O", 0.8031, 0.9938, 0.7841], ["O", 0.1475, 0.8645, 0.7837], ["O", 0.1969, 0.2927, 0.7531], ["Al", 0.786, 0.4826, 0.6991], ["Zr", 0.139, 0.8022, 0.3056], ["Al", 0.0775, 0.5477, 0.4271], ["O", 0.3226, 0.571, 0.5836], ["O", 0.2055, 0.3632, 0.4471], ["O", 0.8924, 0.9203, 0.5779], ["O", 0.6959, 0.1983, 0.6375], ["Al", 0.243, 0.6549, 0.5942], ["O", 0.7599, 0.7844, 0.3657], ["O", 0.0972, 0.0983, 0.6311], ["O", 0.9088, 0.824, 0.7846], ["O", 0.4175, 0.0592, 0.6063], ["O", 0.2733, 0.1848, 0.4435], ["O", 0.7271, 0.9561, 0.4336], ["O", 0.3168, 0.7974, 0.6292], ["Zr", 0.6195, 0.0481, 0.467], ["O", 0.7413, 0.038, 0.5235], ["Zr", 0.296, 0.7995, 0.4706], ["O", 0.1787, 0.9457, 0.5652], ["O", 0.5863, 0.5182, 0.8258], ["O", 0.3882, 0.4566, 0.5134], ["Zr", 0.4098, 0.4178, 0.8063], ["Zr", 0.8265, 0.2792, 0.3889], ["Zr", 0.5261, 0.7582, 0.759], ["Al", 0.8359, 0.1447, 0.7889], ["Zr", 0.6135, 0.7721, 0.3999], ["O", 0.1105, 0.7, 0.705], ["O", 0.0044, 0.4489, 0.3753], ["O", 0.7305, 0.4375, 0.5375], ["O", 0.6123, 0.1605, 0.538], ["Al", 0.7119, 0.5211, 0.5872], ["O", 0.3224, 0.9096, 0.3336], ["O", 0.5332, 0.0177, 0.8952], ["O", 0.2442, 0.9328, 0.4439], ["O", 0.6156, 0.4437, 0.3351], ["Al", 0.8974, 0.8104, 0.3321], ["O", 0.8158, 0.0515, 0.6397], ["O", 0.6969, 0.152, 0.8056], ["O", 0.4665, 0.9, 0.4289], ["Zr", 0.0202, 0.8013, 0.4332], ["Zr", 0.8513, 0.0314, 0.3632], ["O", 0.449, 0.2575, 0.5579], ["O", 0.4504, 0.748, 0.3538], ["O", 0.4083, 0.2545, 0.781], ["Zr", 0.2434, 0.5126, 0.5021], ["O", 0.5832, 0.9719, 0.6047], ["Al", 0.1419, 0.2237, 0.8193], ["Zr", 0.0113, 0.8185, 0.7225], ["O", 0.2064, 0.6736, 0.5315], ["Al", 0.9305, 0.0009, 0.6379], ["O", 0.0581, 0.8564, 0.6477], ["Zr", 0.0964, 0.7327, 0.8411], ["Zr", 0.7933, 0.5164, 0.3477], ["O", 0.1943, 0.8604, 0.893], ["O", 0.1003, 0.6946, 0.4454], ["O", 0.7148, 0.4358, 0.7611], ["O", 0.1355, 0.5342, 0.6352], ["O", 0.4158, 0.6976, 0.4987], ["Al", 0.3373, 0.5987, 0.3752], ["O", 0.1024, 0.1765, 0.3567], ["O", 0.8529, 0.1785, 0.3266], ["Zr", 0.8713, 0.2568, 0.6546], ["O", 0.3054, 0.9551, 0.7012], ["O", 0.8559, 0.6556, 0.5941], ["O", 0.0108, 0.3904, 0.266], ["Zr", 0.231, 0.0132, 0.6362], ["O", 0.4224, 0.2256, 0.2726], ["Al", 0.2199, 0.3218, 0.323], ["Al", 0.1088, 0.0827, 0.2996], ["O", 0.8998, 0.4376, 0.682], ["O", 0.6254, 0.7824, 0.5928], ["Zr", 0.2903, 0.0517, 0.7703], ["Al", 0.8549, 0.2834, 0.277], ["Al", 0.2759, 0.801, 0.6975], ["O", 0.5605, 0.2129, 0.7151], ["O", 0.5442, 0.3903, 0.4498], ["O", 0.1449, 0.6491, 0.3194], ["O", 0.7278, 0.1878, 0.2377], ["O", 0.9353, 0.2002, 0.4212], ["Zr", 0.6589, 0.3324, 0.4793], ["Zr", 0.2155, 0.2308, 0.6789], ["O", 0.0877, 0.3113, 0.6672], ["O", 0.304, 0.363, 0.6188], ["O", 0.8945, 0.2305, 0.7297], ["O", 0.4138, 0.1562, 0.3649], ["Al", 0.2511, 0.5988, 0.7771], ["O", 0.6763, 0.4302, 0.647], ["Zr", 0.3946, 0.3956, 0.4352], ["O", 0.7767, 0.2414, 0.4692], ["Zr", 0.5086, 0.9433, 0.3492], ["O", 0.9986, 0.1275, 0.5057], ["Zr", 0.983, 0.8227, 0.572], ["O", 0.1624, 0.8122, 0.2305], ["O", 0.9075, 0.6344, 0.8371], ["O", 0.6702, 0.7552, 0.4814], ["O", 0.6759, 0.7248, 0.7647], ["Al", 0.1928, 0.4212, 0.6132], ["Zr", 0.5444, 0.2359, 0.6452], ["O", 0.0429, 0.4459, 0.4791], ["O", 0.3389, 0.7261, 0.7336], ["Zr", 0.765, 0.6191, 0.7943], ["Al", 0.8134, 0.877, 0.7543], ["Al", 0.4458, 0.1137, 0.5365], ["O", 0.5285, 0.8674, 0.8112], ["O", 0.6034, 0.8546, 0.6973], ["O", 0.4784, 0.141, 0.4676], ["Al", 0.3452, 0.0939, 0.4266], ["O", 0.942, 0.9678, 0.3078], ["O", 0.4085, 0.938, 0.5259], ["O", 0.1839, 0.643, 0.8255], ["O", 0.2286, 0.4718, 0.3335], ["O", 0.1211, 0.3703, 0.552], ["O", 0.7673, 0.4038, 0.4145], ["Zr", 0.0988, 0.1697, 0.4367], ["O", 0.8959, 0.9072, 0.6944], ["Al", 0.4708, 0.3088, 0.333], ["O", 0.4483, 0.06, 0.8007], ["O", 0.3611, 0.3519, 0.355], ["O", 0.6662, 0.9271, 0.3415], ["O", 0.1709, 0.0559, 0.7159], ["O", 0.2027, 0.0122, 0.2906], ["O", 0.8706, 0.2498, 0.5754], ["O", 0.6422, 0.1096, 0.3918], ["O", 0.3779, 0.5648, 0.7818], ["O", 0.569, 0.5229, 0.5774], ["O", 0.5095, 0.0589, 0.2874], ["O", 0.4545, 0.5775, 0.4086], ["O", 0.858, 0.6417, 0.7188], ["O", 0.0516, 0.8664, 0.361], ["O", 0.8753, 0.6543, 0.4054], ["O", 0.8008, 0.3624, 0.3195], ["O", 0.9509, 0.984, 0.4246], ["Al", 0.419, 0.3834, 0.5687], ["O", 0.6064, 0.308, 0.8643], ["Zr", 0.8408, 0.9383, 0.4943], ["Zr", 0.9496, 0.2658, 0.5054], ["Al", 0.5534, 0.0127, 0.8295], ["Zr", 0.5386, 0.6651, 0.5381], ["H", 0.7111, 0.221, 0.2069], ["H", 0.351, 0.2299, 0.2575], ["H", 0.1701, 0.8858, 0.2133], ["H", 0.5874, 0.116, 0.2676], ["H", 0.2822, 0.8944, 0.9018], ["H", 0.0707, 0.0019, 0.821], ["H", 0.6169, 0.3613, 0.8933], ["H", 0.5443, 0.0977, 0.9061]]}, "definitions": "The barrier for holes is the channel's valence edge less the insulator's, and that for electrons is the insulator's conduction edge less the channel's. By our own rule, the glass's valence edge passes over one filled level for every 20 anions, which in oxides usually puts it 0.2 to 0.7 eV under the highest, and with nitrogen can put it further. Its conduction edge passes over up to as many empty levels that are spread over fewer than ten atoms.", "run_times": ["r²SCAN and HSE06 on the channel in our DFT code, 2 runs (3 to 12 atoms): 17 to 235 s each on 16 vCPUs (AMD EPYC, Intel Xeon).", "melt, quench and vibrations of the glass with PET-MAD, 6 runs (110 atoms): 1,083 to 4,447 s each on 4 vCPUs (AMD EPYC, Intel Xeon).", "r²SCAN relaxation of the glass in our DFT code, 6 runs (110 atoms): 102 to 348 s each on 16 vCPUs (AMD EPYC, Intel Xeon).", "levels of the glass in our DFT code, once with HSE06 and twice with dielectric-dependent PBE0, 6 runs (110 atoms): 188 to 1,112 s each on 16 vCPUs (AMD EPYC, Intel Xeon).", "melt and quench of the film with PET-MAD, 16 runs (166 atoms): 1,392 to 5,990 s each on 4 vCPUs (AMD EPYC, Intel Xeon).", "relaxation of the sheet on the film with PET-MAD and D3, 16 runs (202 atoms): 452 to 1,607 s each on 4 vCPUs (AMD EPYC).", "r²SCAN+rVV10 relaxation of the stack in our DFT code, 16 runs (202 atoms): 108 to 509 s each on 16 vCPUs (AMD EPYC, Intel Xeon)."]}